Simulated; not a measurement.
{"formula": "Li4NiGeO6", "space_group": "C2", "property": "effective masses", "method": {"name": "r²SCAN+U without spin–orbit coupling or phonons, as the bare bands' conductivity masses, averaged over each edge's carriers at 300 K", "program": "The DFT code and BoltzTraP2 26.3.1", "known_error": "We have no test on bands as narrow as its electrons', whose masses depend strongly on the functional and the U, and whose real carriers often hop as small polarons."}, "notes": ["A carrier's mass is the harmonic mean over directions.", "The distance to the next band is the least at one k-point, among the states within 0.1 eV of the edge.", "Coordinates of k are in the reciprocal axes of the conventional cell.", "The remaining notes are on the crystal's structure and ground state.", "In a compound of low-spin Fe, Co or Ni without moments, the gap in r²SCAN+U can be too wide as well as too narrow."], "structure": {"cell": {"a": 4.889, "b": 8.469, "c": 4.992, "beta": 109.14}, "sites": [["Li", "2a", 0, 0, 0], ["Li", "2a", 0, 0.3229, 0], ["Li", "2a", 0, 0.644, 0], ["Li", "2b", 0, 0.1589, 0.5], ["Ni", "2b", 0, 0.4916, 0.5], ["Ge", "2b", 0, 0.8253, 0.5], ["O", "4c", 0.2152, 0.6577, 0.7251], ["O", "4c", 0.2444, 0.4794, 0.2782], ["O", "4c", 0.2479, 0.8394, 0.2779]], "relaxed_in": "r²SCAN+U (U = 2.4 eV on Ni)", "starting_structure": "a calculated one from the Open Quantum Materials Database"}, "values": {"electron_mass_mₑ": 3.5, "electron_masses_by_direction_mₑ": {"at 12° from [101]": 1.9, "along b": 4.2, "at 14° from [10−1]": 9.7}, "electron_density_of_states_mass_mₑ": 4.4, "effective_density_of_conduction_states_at_300_K_per_cm3": 2.3e+20, "conduction_bottom_at": "zone-boundary point k = (0, 1, 0.5)", "distance_to_the_next_conduction_band_eV": 0.19, "hole_mass_mₑ": 2.5, "hole_masses_by_direction_mₑ": {"at 9° from [101]": 1.4, "along b": 2.3, "at 10° from [10−1]": 16}, "hole_density_of_states_mass_mₑ": 3.6, "effective_density_of_valence_states_at_300_K_per_cm3": 1.7e+20, "valence_top_at": "zone-boundary point k = (0, 1, 0)", "distance_to_the_next_valence_band_eV": 0.17}, "ground_state": {"method": "r²SCAN+U", "program": "dft", "energy_above_hull_meV_per_atom": 0, "magnetic_order": "none"}, "run_times": {"this_property": ["r²SCAN+U single point with band energies, 5 runs (12 atoms, 448 k-points): from 10 s (bands at 159 k-points) to 24 s (bands at 293 k-points) on 16 vCPUs, summing to 74 s.", "BoltzTraP2, band interpolation and Boltzmann transport (12 atoms, 6 bands, 625 irreducible k-points): 16 s on 4 vCPUs (AMD EPYC).", "Together these used 21 vCPU-minutes."]}}